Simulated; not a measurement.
{"formula": "C26H32N4O8Zn", "space_group": "P-1", "property": "Seebeck coefficient against doping and temperature", "of": {"carriers": "holes"}, "method": {"name": "Boltzmann equation at a constant relaxation time, on r²SCAN's bands with spin–orbit coupling and without rVV10", "program": "The DFT code and BoltzTraP2 26.3.1", "known_error": "In our only tests with gaps over 1 eV in r²SCAN, on three oxides and TiCoSb, whose gaps reach 2.2 eV, it fell short of all 14 measured coefficients, typically by a third. Our checks add no k-points between the lines that a note describes, so a value can occasionally be off by several times what they show, above all where many bands cross near an edge, as in a supercell."}, "notes": ["Each mass is that of one parabolic band with as many holes and the same conductivity or Seebeck coefficient.", "While one sign of carrier conducts, the coefficient depends on how the relaxation time changes with energy, and not on its length. The second set of values has scattering in proportion to the density of states, which in doped crystals missed measurements by more, nearly always falling short, and sometimes had the wrong sign.", "The highest power factor is sought among the dopings of 10¹⁷ to 10²¹ per cm³ that give the coefficient the carriers' own sign, and leave the Fermi level within 0.5 eV of the gap.", "Doping only moves the Fermi level in the static crystal's bands, which is crude at 10²¹ per cm³. Phonon drag and polarons are left out, and whether the crystal can be so doped or so heated isn't calculated.", "The remaining notes are on the crystal's structure and ground state.", "The gap in r²SCAN+rVV10 is typically 20 to 30% too narrow, by our tests."], "caution": "Some of these results are doubtful; see the notes after them.", "values": {"net_doping_per_cm3": [1e+18, 1e+19, 1e+20, 1e+21], "seebeck_coefficient_microvolt_per_K": {"300 K": [696, 498, 297, 71], "600 K": [697, 499, 298, 71], "900 K": [697, 499, 298, 71]}, "seebeck_coefficient_with_scattering_by_density_of_states_microvolt_per_K": {"300 K": [699, 500, 300, 72], "600 K": [698, 500, 299, 71], "900 K": [698, 499, 298, 71]}, "seebeck_coefficient_by_axis_microvolt_per_K": {"best conducting": {"300 K": [697, 498, 298, 71], "600 K": [698, 499, 298, 71], "900 K": [698, 499, 298, 71]}, "second": {"300 K": [682, 484, 284, 67], "600 K": [694, 496, 295, 71], "900 K": [696, 498, 298, 72]}, "third": {"300 K": [669, 470, 270, 52], "600 K": [686, 487, 287, 62], "900 K": [691, 492, 292, 66]}}, "conductivity_over_relaxation_time_1e18_per_ohm_m_s": {"300 K": [0.0013, 0.013, 0.13, 0.95], "600 K": [0.00072, 0.0072, 0.07, 0.51], "900 K": [0.00049, 0.0049, 0.048, 0.34]}, "conductivity_over_relaxation_time_by_axis_1e18_per_ohm_m_s": {"best conducting": {"300 K": [0.0037, 0.037, 0.37, 2.7], "600 K": [0.0021, 0.021, 0.2, 1.5], "900 K": [0.0014, 0.014, 0.14, 0.99]}, "second": {"300 K": [0.00014, 0.0014, 0.014, 0.094], "600 K": [7.5e-05, 0.00074, 0.0072, 0.051], "900 K": [5e-05, 0.0005, 0.0049, 0.035]}, "third": {"300 K": [3.8e-05, 0.00038, 0.0036, 0.022], "600 K": [1.8e-05, 0.00018, 0.0017, 0.012], "900 K": [1.2e-05, 0.00012, 0.0011, 0.0079]}}, "fermi_level_below_the_valence_band_top_eV": {"300 K": [-0.18, -0.12, -0.06, 0.01], "600 K": [-0.39, -0.27, -0.15, -0.01], "900 K": [-0.59, -0.42, -0.23, -0.03]}, "conductivity_mass_in_electron_masses": {"300 K": [22, 22, 22, 30], "600 K": [39, 39, 40, 56], "900 K": [58, 58, 59, 82]}, "seebeck_mass_in_electron_masses": {"300 K": [4.8, 4.8, 4.6, 2.4], "600 K": [2.4, 2.4, 2.3, 1.2], "900 K": [1.6, 1.6, 1.6, 0.81]}, "highest_power_factor_over_relaxation_time_1e10_W_per_m_K2_s": {"300 K": 1.4, "600 K": 0.77, "900 K": 0.52}, "doping_at_that_power_factor_per_cm3": {"300 K": 3e+20, "600 K": 3e+20, "900 K": 3e+20}, "seebeck_coefficient_at_that_power_factor_microvolt_per_K": {"300 K": 199, "600 K": 204, "900 K": 207}, "gap_of_these_bands_eV": 2.19}, "structure": {"cell": {"a": 8.346, "b": 8.918, "c": 9.899, "alpha": 67.62, "beta": 64.34, "gamma": 77.55}, "sites": [["N", "2i", 0.1267, 0.1559, 0.0273], ["N", "2i", 0.2562, 0.9481, 0.8419], ["H", "2i", 0.0164, 0.3804, 0.9312], ["H", "2i", 0.1029, 0.3761, 0.0679], ["H", "2i", 0.093, 0.4817, 0.3025], ["H", "2i", 0.1484, 0.8007, 0.7117], ["H", "2i", 0.1405, 0.085, 0.1318], ["H", "2i", 0.1417, 0.0734, 0.3505], ["H", "2i", 0.2114, 0.6004, 0.8026], ["H", "2i", 0.2646, 0.0114, 0.7287], ["H", "2i", 0.285, 0.2619, 0.7899], ["H", "2i", 0.2832, 0.7065, 0.9773], ["H", "2i", 0.349, 0.7527, 0.4164], ["H", "2i", 0.3938, 0.2283, 0.9187], ["H", "2i", 0.4266, 0.7536, 0.7744], ["H", "2i", 0.391, 0.9265, 0.9834], ["H", "2i", 0.4668, 0.2355, 0.5158], ["H", "2i", 0.5134, 0.0231, 0.7796], ["Zn", "1a", 0, 0, 0], ["C", "2i", 0.0275, 0.3088, 0.0445], ["C", "2i", 0.1271, 0.7899, 0.2813], ["C", "2i", 0.1578, 0.7168, 0.8229], ["C", "2i", 0.1863, 0.4847, 0.3505], ["C", "2i", 0.2164, 0.6319, 0.3517], ["C", "2i", 0.2448, 0.1802, 0.4238], ["C", "2i", 0.2739, 0.3427, 0.4156], ["C", "2i", 0.2916, 0.7749, 0.8565], ["C", "2i", 0.3025, 0.1765, 0.8971], ["C", "2i", 0.3348, 0.6357, 0.4149], ["C", "2i", 0.3795, 0.0125, 0.8738], ["C", "2i", 0.3973, 0.3491, 0.4731], ["C", "2i", 0.4325, 0.496, 0.4718], ["O", "2i", 0.0449, 0.7894, 0.2008], ["O", "2i", 0.1469, 0.9134, 0.3042], ["O", "2i", 0.1521, 0.186, 0.3418], ["O", "2i", 0.3039, 0.0532, 0.4968]], "relaxed_in": "r²SCAN+rVV10", "starting_structure": "a measured one from the Crystallography Open Database"}, "ground_state": {"method": "r²SCAN+rVV10", "program": "dft", "energy_above_hull_meV_per_atom": 139, "magnetic_order": "none"}, "notes_on_the_results": {"notes": ["The holes are so heavy that they may hop rather than move in bands, which the calculation assumes.", "The bands have a gap of 2.19 eV, against a gap of 2.19 eV without spin–orbit coupling.", "Within 0.3 eV of their top, the valence bands have maxima at the zone-boundary point k = (0.5, 0, 0.5) (one valley). Here k is in the reciprocal axes of the conventional cell. Valleys with a barrier of under 15 meV between them count as one. Where two bands cross, the interpolation can make the crossing look like a valley.", "The sums count the calculated bands' states within 1.2 eV of the band edges, with BoltzTraP2's limit on the Fermi function's argument (fd._FD_XMAX) set to 60. For the second set, our script finds the mean squared velocity at each energy in bins of 0.005 meV, on up to eight randomly shifted k-meshes.", "BoltzTraP2 interpolated the bands from 376 k-points that symmetry leaves distinct, and misses further points near the edges by about 1 meV. The crystal's lattice planes lie up to 8.4 Å apart, so each k-point near a band edge was put on a line of 12 across the zone, at right angles to those planes. As a check, the sums were repeated with lines of half as many, and with a Fourier series that is smoother from one line to the next, each time with other random shifts. That changes the given tables of Seebeck coefficients and conductivities by 1% or less, with a coefficient's size taken as at least 86 μV/K and at most 500.", "The values without an axis are for grains of all orientations side by side. In so low a symmetry the axes are the conductivity's principal ones, which are found anew at each doping and temperature. It can conduct under 5% as well along the second and along the third as it does at best, so the coefficient there is of little use.", "The remaining notes are on the crystal's structure and ground state.", "Its volume ends 6% smaller than in the measured structure from which it began. The calculation leaves out thermal and zero-point expansion."]}, "run_times": {"this_property": ["r²SCAN single point, 2 runs (71 atoms): 11 s (18 k-points) and 26 s (72 k-points) on 16 vCPUs (AMD EPYC).", "r²SCAN single point with band energies, 3 runs (71 atoms, 18 k-points): from 17 s (bands at 15 k-points) to 44 s (bands at 98 k-points) on 16 vCPUs (AMD EPYC), summing to 79 s.", "r²SCAN+SOC single point with band energies, 2 runs (71 atoms, 18 k-points): 42 s (bands at 38 k-points) and 3.0 min (bands at 123 k-points) on 16 vCPUs (Intel Xeon).", "r²SCAN+SOC single point with band energies, 2 runs (71 atoms, 18 k-points): 2.9 min (bands at 131 k-points) and 3.4 min (bands at 130 k-points) on 16 vCPUs (Intel Xeon).", "BoltzTraP2, band interpolation and Boltzmann transport, 3 runs (71 atoms, 7 bands): from 4 s (190 irreducible k-points) to 7 s (376 irreducible k-points) on 4 vCPUs (AMD EPYC), summing to 16 s.", "BoltzTraP2, band interpolation and search for valleys (71 atoms, 7 bands, 121 irreducible k-points): 2 s on 4 vCPUs (Intel Xeon).", "Together these used 3.2 vCPU-hours."]}}